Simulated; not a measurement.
{"formula": "PdU2S4", "space_group": "Fdd2", "property": "a calculation that gave no result", "of": {"calculation": "small strains"}, "method": {"name": "small strains, for the crystal as relaxed in r²SCAN", "program": "The DFT code for the ground state"}, "notes": ["The remaining notes are on the crystal's structure and ground state.", "A partly filled 5f shell has several states in r²SCAN, and a calculation can end in one that is up to 0.1 eV per atom above the lowest, with another gap and another ranking of the magnetic orders.", "The ground state's moments on uranium are the spins alone, without the orbital moments that spin–orbit coupling brings. The real moments on uranium, and their order, may be quite different, or they may vanish.", "r²SCAN puts the filled 5f levels of uranium too high and the empty ones too low, so the real gap may be much wider than r²SCAN's.", "With spin–orbit coupling a gap in r²SCAN is usually too narrow, so it needn't be nearer the real one than the gap without.", "r²SCAN can choose the wrong magnetic order, or give one to a crystal that really has none."], "structure": {"cell": {"a": 10.788, "b": 13.202, "c": 8.473}, "sites": [["Pd", "8a", 0, 0, 0], ["U", "16b", 0.0452, 0.2255, 0.8902], ["S", "16b", 0.0295, 0.1258, 0.6029], ["S", "16b", 0.0828, 0.1388, 0.1846]], "relaxed_in": "r²SCAN", "starting_structure": "a measured one from the Crystallography Open Database"}, "ground_state": {"method": "r²SCAN", "program": "dft", "energy_above_hull_meV_per_atom": 0, "magnetic_order": "ferromagnetic"}, "notes_on_the_results": {"notes": ["A strained cell's electrons did not reach self-consistency."]}, "run_times": {"this_calculation": ["r²SCAN relaxation in a fixed cell for the elastic constants, with its SCF unconverged, 7 runs (14 atoms, 10×10×10 k-mesh, spin-polarised): 24 to 51 min each on 16 vCPUs (AMD EPYC), summing to 4.0 h.", "r²SCAN relaxation in a fixed cell for the elastic constants (14 atoms, 10×10×10 k-mesh, spin-polarised, 5 steps): 35 min on 16 vCPUs (AMD EPYC).", "Together these used 73 vCPU-hours."]}}